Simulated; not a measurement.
{"formula": "MnZrSe4", "space_group": "C2/m", "property": "one free layer's structure and bands, and the energy to peel it off the crystal", "method": {"name": "r²SCAN+rVV10", "program": "dft", "known_error": "Layers with moments or a Hubbard U are all but untested against measurement, and in our tests of r²SCAN+rVV10 on others its exfoliation energies lay within the wide scatter of measurements for three crystals and 35% under the one measurement for a fourth, and of gapless layers only graphene has been compared, whose work function it put 0.3 eV too low."}, "notes": ["The layer's values leave out spin–orbit coupling.", "The free layer keeps the order of spins that it has within the crystal, and no other was tried.", "r²SCAN can give a metal moments that the real one lacks, so the layer's may be false, and so may the bands that it has with them.", "The shortest contact between the crystal's layers is Se–Se.", "The layer was relaxed with about 14 Å of vacuum between its images, keeping its symmetry, and wasn't tested for distortions or unstable vibrations. Its cell is converged to about 0.3% by its stress, with any steps made between relaxations in fixed cells.", "The space group and the ground state are the bulk crystal's, as are the sizes of the errors in the later notes, though their warnings about the method hold for the layer too.", "The remaining notes are on the crystal's structure and ground state.", "Without a U, r²SCAN+rVV10 can turn an insulating sulfide or selenide with moments into a metal, as r²SCAN did GaV₄S₈ in our tests, though most such metals had no gap in HSE06 either.", "r²SCAN+rVV10 can give a metal moments that are too large, or that the real one lacks, and can choose the wrong order."], "caution": "Some of these results are doubtful; see the notes after them.", "structure": {"free_layer": {"layer_group_in_its_standard_setting": "p2/m11", "cell": {"a": 3.676, "b": 6.274, "gamma": 90.0}, "columns": ["element", "x", "y", "height_Å", "moment_within_its_sphere_μB"], "atoms": [["Mn", 0.0, 0.0, 0.0, 3.31], ["Zr", 0.5, 0.5, 0.0, 0.03], ["Se", 0.0, 0.6828, -1.561, -0.05], ["Se", 0.5, 0.1443, -1.475, -0.11], ["Se", 0.5, 0.8557, 1.475, -0.11], ["Se", 0.0, 0.3172, 1.561, -0.05]], "relaxed_in": "r²SCAN+rVV10"}, "bulk_crystal": {"cell": {"a": 13.603, "b": 3.686, "c": 6.288, "beta": 116.79}, "sites": [["Mn", "2a", 0, 0, 0], ["Zr", "2d", 0, 0.5, 0.5], ["Se", "4i", 0.1274, 0, 0.4416], ["Se", "4i", 0.3776, 0, 0.0262]], "relaxed_in": "r²SCAN+rVV10", "starting_structure": "a calculated one from the Alexandria database"}}, "values": {"exfoliation_energy_meV_per_Å2": 19.9, "exfoliation_energy_meV_per_atom": 77, "layer_band_gap_eV": 0.0, "layer_states_at_fermi_level_per_eV_per_atom": 0.18, "layer_band_overlap_eV": 0.29, "layer_work_function_eV": 5.62, "layer_magnetic_order": "ferromagnetic", "layer_net_moment_μB_per_formula_unit": 3.02, "layer_thickness_between_outermost_nuclei_Å": 3.12, "layer_strain_when_freed_percent": {"least": -0.3, "greatest": -0.2}, "layer_spacing_in_the_crystal_Å": 6.07, "shortest_contact_between_layers_Å": 3.58}, "ground_state": {"method": "r²SCAN+rVV10", "program": "dft", "energy_above_hull_meV_per_atom": 81, "magnetic_order": "ferromagnetic"}, "notes_on_the_results": {"notes": ["The layer's bands overlap only slightly, and the method makes gaps too narrow, so the real layer may have one."]}, "run_times": {"this_property": ["r²SCAN+rVV10 single point, 11 runs (6 atoms, spin-polarised): from 14 s (135 k-points, cell with vacuum) to 75 s (1,485 k-points) on 16 vCPUs (AMD EPYC), summing to 9.5 min.", "r²SCAN+rVV10 relaxation in a fixed cell, 4 runs (6 atoms, 135 k-points, spin-polarised, cell with vacuum, 4 steps): 15 to 19 s each on 16 vCPUs (AMD EPYC), summing to 71 s.", "r²SCAN+rVV10 single point with band energies, 3 runs (6 atoms, 135 k-points, spin-polarised, cell with vacuum): from 17 s (bands at 10 k-points) to 25 s (bands at 168 k-points) on 16 vCPUs (AMD EPYC), summing to 62 s.", "Together these used 3.1 vCPU-hours."]}}